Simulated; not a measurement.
{"step": "CH3CH2C(O)CHCHCHCH* → CH3CH2C(O)CHCHCCH* + H*", "face": "Mo(110)", "about": "Part of a network of reactions for the thermal atomic layer deposition of Mo on itself. The slab was cut from the crystal at rev-vdW-DF2's lattice (a = 3.149 Å), and is 6.7 Å thick, with its lowest 50% of atoms held. In rev-vdW-DF2's tests of this slab with Cl, CO and an adatom, a finer k-mesh than the energies' moved an energy of adsorption by up to 0.03 eV (1.5%), a wider cell (where the site was the same) by 0.02 eV (0.8%), and more held layers by 0.02 eV (0.9%), where the percentages are of those energies' mean size. ", "method": "Plane-wave PAW DFT in our DFT code. rev-vdW-DF2 made the structures and vibrations, from starts that learned potentials proposed, and r²SCAN+rVV10, optB88-vdW and RPBE are single points on those structures. optB88-vdW is close kin to rev-vdW-DF2, so their agreement shows little, and RPBE has no dispersion, so it binds large fragments too weakly. A star marks what is adsorbed. Each fragment is alone in its cell on a clean face, where a film that grows is crowded and rough. Energies are electronic, with no zero-point energy unless they say so. The slab is Mo64, with its lowest 32 atoms held, in a cell of 1.12 nm² by 25 Å, with a dipole correction. Its k-mesh is 2×2 shifted for structures and 3×3 for energies, which are extrapolated from a Gaussian smearing of 0.2 eV. Each energy had a search for lower electronic states. rev-vdW-DF2's also tested for a magnet, and the other methods have spin only where it found one. Wavenumbers are with the slab held still, so by the reduced mass the stretch of a bond to one of its atoms is too low, by up to about half where that atom is much the lighter. Reactants and products are each at their lowest found, and apart, from runs that aren't among those timed here. Atoms count as bonded within 1.22 times the sum of their covalent radii plus 0.1 Å, and hollows of different stacking aren't told apart.", "search": "The learned potential PET-MAD began 18 scans and 40 guesses with the bonds half made, and refined the lowest, which it also tried at 24 other places. Another learned potential climbed from 32 copies of the lowest tops. DFT tried 4 of the lowest paths, and a lower one may exist. Moves between sites and conformers are taken to be faster than the step. One calculator jumped between all these structures, which is the likely cause of any warning on its trajectory's energy.", "known_errors": ["Against 15 barriers of small molecules on Ru, Rh, Ir and NiAl, derived from measurements (three are those of functionals that match molecular beams, one of them RPBE), the mean absolute error was 0.41 eV (46% of the mean size) in rev-vdW-DF2, 0.50 (55%) in r²SCAN+rVV10, 0.35 (39%) in optB88-vdW and 0.16 (18%) in RPBE. On average rev-vdW-DF2 put the 7 from the gas 0.56 eV (77%) too low, the 5 splittings on the surface 0.29 eV (31%) too low and the 3 recombinations 0.28 eV (22%) too high. In rev-vdW-DF2, 29 differences between them of over 0.2 eV (0.87 on average) were 58% off, and 86% had the right sign. So rev-vdW-DF2 missed our pass mark (0.2 eV and 25%, with differences under 50% off and 85% right in sign). RPBE met it. Trends between faces are barely tested. No measured case had a halogen, a precursor or a large ligand, or was on Mo or a silicide.", "A random 162 steps were searched again on PET-MAD alone, about three times as hard and from another seed. In rev-vdW-DF2 its top was over 0.1 eV lower (about 14% of a typical barrier) in 24, and that much higher in 11. Only 10 of the lower ones were converged saddles that lead to the products, and those were at most 0.5 eV lower.", "As a test of the program alone, VASP made r²SCAN+rVV10 single points on the same structures for 1099 steps of smaller fragments without spin. Its barriers differed from our DFT code's by a mean 0.004 eV (0.6% of their mean size), and by at most 0.03."], "outcome": "The top is a saddle that was converged on DFT's forces, with a negative curvature along its mode. DFT relaxations from its two sides gave the structures before and after it. Those could stop at 0.05 eV/Å, so either may be a shelf and no true minimum.", "top_above_the_reactants_eV": {"rev-vdW-DF2": 0.34, "r²SCAN+rVV10": 0.38, "optB88-vdW": 0.4, "RPBE": 0.41, "range": "0.07 eV, 18% of their mean size (0.06 eV without RPBE)"}, "reaction_energy_eV": {"rev-vdW-DF2": -0.67, "r²SCAN+rVV10": -0.69, "optB88-vdW": -0.62, "RPBE": -0.67, "range": "0.07 eV, 11% of their mean size (0.07 eV without RPBE)", "signs": "agree"}, "rates": {"about": "By transition-state theory, at kT/h over the highest in free energy of the top and the two sides, with no tunnelling, diffusion or count of equivalent paths. Where two fragments meet, a constant is per site, and is to be multiplied by both coverages. The adsorbate's atoms vibrate harmonically on a rigid slab, with imaginary modes and those under 50 cm⁻¹ raised to that, which understates the entropy of what is loosely bound.", "°C": [200, 300, 400], "forward": {"rev-vdW-DF2_zero_point_change_to_the_top_eV": -0.14, "rev-vdW-DF2_prefactor_over_the_top_at_300_°C_per_s": "7.4e+12", "log10_rate_constant_per_s": {"rev-vdW-DF2": [10.6, 11.1, 11.4], "r²SCAN+rVV10": [10.2, 10.7, 11.1], "optB88-vdW": [10.0, 10.6, 10.9], "RPBE": [9.9, 10.5, 10.9], "range": [0.7, 0.6, 0.5], "range_without_RPBE": [0.6, 0.5, 0.5]}}, "backward": {"rev-vdW-DF2_zero_point_change_to_the_top_eV": -0.02, "rev-vdW-DF2_prefactor_over_the_top_at_300_°C_per_s": "6.5e+12", "log10_rate_constant_per_s": {"rev-vdW-DF2": [2.2, 4.1, 5.4], "r²SCAN+rVV10": [1.6, 3.6, 5.0], "optB88-vdW": [2.1, 4.0, 5.3], "RPBE": [1.5, 3.5, 4.9], "range": [0.7, 0.6, 0.5], "range_without_RPBE": [0.6, 0.5, 0.4]}}}, "in_rev-vdW-DF2": {"apart": {"CH3CH2C(O)CHCHCHCH*": "C to 3 Mo; H to 1 Mo; C to 1 Mo; C to 2 Mo (×3); O to 3 Mo", "CH3CH2C(O)CHCHCCH*": "C to 3 Mo (×2); C to 1 Mo (×2); C to 2 Mo; O to 3 Mo", "H*": "H to 3 Mo"}, "along_the_path": {"before": {"eV_against_the_top_on_the_structures_mesh": -0.07, "parting_C3–H4_Å": 1.18, "bonded": "C to 3 Mo; C to 2 Mo (×2); H to 1 Mo; C to 1 Mo (×2); O to 3 Mo"}, "top": {"eV_against_the_top_on_the_structures_mesh": 0.0, "parting_C3–H4_Å": 1.43, "bonded": "C to 3 Mo; C to 2 Mo (×2); H to 1 Mo; C to 1 Mo (×2); O to 3 Mo"}, "after": {"eV_against_the_top_on_the_structures_mesh": -1.07, "parting_C3–H4_Å": 3.1, "bonded": "C to 3 Mo (×2); H to 3 Mo; C to 1 Mo (×2); C to 2 Mo; O to 3 Mo"}}, "at_the_top": {"bonds_to_the_slab_Å": {"C1–Mo(s)": [2.21, 2.28, 2.37], "C3–Mo(s)": [2.14, 2.25], "H4–Mo(s)": [1.82], "C5–Mo(s)": [2.21], "C7–Mo(s)": [2.42, 2.49], "C9–Mo(s)": [2.18], "O10–Mo(s)": [2.16, 2.22, 2.44]}, "own_bonds_Å": {"C1–C3": 1.46, "C3–C5": 1.44, "C5–C7": 1.47, "C7–C9": 1.47, "C9–O10": 1.43, "C9–C11": 1.51, "C11–C14": 1.52}, "bader_charge_e": -2.18, "bader_charges_e": {"C1": -0.62, "C3": -0.4, "C5": -0.14, "C7": -0.25, "C9": 0.26, "O10": -1.09, "C11": 0.07, "C14": 0.02}, "work_function_eV": {"clean": 4.84, "with_it": 4.06}, "d_band_centre_of_the_bonded_atoms_when_clean_eV": -0.21, "largest_move_of_a_slab_atom_Å": 0.16, "wavenumbers_cm-1": "695i 66 112 125 162 185 247 273 285 300 352 374 395 440 473 500 524 566 616 690 704 736 752 809 841 930 945 994 1026 1035 1084 1099 1165 1179 1254 1302 1326 1335 1346 1396 1411 1430 1659 2797 2844 2878 2928 2951 2967 3000 3064", "structure_Å": "C1 0.00 0.00 1.63; H2 0.49 -0.32 2.56; C3 -1.42 0.32 1.68; H4 -2.27 -0.83 1.70; C5 -2.30 1.33 2.21; H6 -1.93 2.13 2.85; C7 -3.74 1.09 2.02; H8 -4.06 0.07 2.34; C9 -4.84 2.05 2.15; O10 -4.62 3.33 1.58; C11 -5.71 2.01 3.38; H12 -5.15 2.53 4.19; H13 -5.78 0.96 3.69; C14 -7.10 2.62 3.28; H15 -7.60 2.60 4.26; H16 -7.74 2.04 2.58; H17 -7.08 3.66 2.92; Mo(s) -1.42 -1.16 0.13; Mo(s) 1.29 -1.08 0.08; Mo(s) 0.40 1.50 0.05; Mo(s) -2.32 1.51 0.01; Mo(s) -5.10 1.48 0.06; Mo(s) -3.23 4.06 0.09; Mo(s) -6.03 4.12 0.05"}}, "run_times": ["a search for a fragment's poses with the learned potential PET-MAD (81 atoms): 562 s on 16 vCPUs (AMD EPYC).", "a search for a step's saddles with the learned potential PET-MAD (81 atoms): 1,497 s on 16 vCPUs (AMD EPYC).", "rev-vdW-DF2 search for a saddle and its ends in our DFT code, with the learned potential PET-MAD choosing the steps, 2 runs (81 atoms): 425 to 692 s each on 16 vCPUs (AMD EPYC).", "rev-vdW-DF2 relaxation of a slab in our DFT code (64 atoms): 29 s on 16 vCPUs (AMD EPYC).", "rev-vdW-DF2 single point on a slab in our DFT code, with a search for lower electronic states, 3 runs (64 to 81 atoms): 20 to 300 s each on 16 vCPUs (AMD EPYC).", "r²SCAN+rVV10 single point on a slab in our DFT code, with a search for lower electronic states, 2 runs (64 to 81 atoms): 153 to 166 s each on 16 vCPUs (AMD EPYC).", "optB88-vdW single point on a slab in our DFT code, with a search for lower electronic states, 2 runs (64 to 81 atoms): 41 to 320 s each on 16 vCPUs (AMD EPYC, Intel Xeon).", "RPBE single point on a slab in our DFT code, with a search for lower electronic states, 2 runs (64 to 81 atoms): 39 to 45 s each on 16 vCPUs (AMD EPYC).", "searches for saddles and their ends with a learned potential, and not DFT (81 atoms): 45 s on one shared H100.", "rev-vdW-DF2 force constants of an adsorbate by finite differences in our DFT code, 3 runs (81 atoms): 541 to 1,545 s each on 16 vCPUs (AMD EPYC, Intel Xeon)."]}